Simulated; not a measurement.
{"formula": "SrIr2Si2", "space_group": "P4/nmm", "property": "band gap", "method": {"name": "HSE06, without phonons or spin–orbit coupling", "program": "dft", "known_error": "In our tests HSE06 closed several narrow gaps, of up to 0.3 eV, and an optical one of 0.75 eV. A zero can also be false where the real crystal has a lower symmetry."}, "values": {"band_gap_eV": 0.0, "band_gap_with_spin_orbit_eV": null}, "structure": {"origin_choice": 2, "cell": {"a": 4.173, "c": 10.113}, "sites": [["Sr", "2c", 0.25, 0.25, 0.2522], ["Ir", "2a", 0.75, 0.25, 0], ["Ir", "2c", 0.25, 0.25, 0.6243], ["Si", "2b", 0.75, 0.25, 0.5], ["Si", "2c", 0.25, 0.25, 0.8774]], "relaxed_in": "r²SCAN", "starting_structure": "a calculated one from the Alexandria database"}, "ground_state": {"method": "r²SCAN", "program": "dft", "energy_above_hull_meV_per_atom": 81, "band_gap_eV": 0.0, "band_gap_with_spin_orbit_eV": 0.0, "magnetic_order": "none"}, "notes_on_the_results": {"notes": ["HSE06 with spin–orbit coupling wasn't run, since so plain a metal would have no gap with it either.", "The remaining notes are on the crystal's structure and ground state.", "The crystal lies 81 meV per atom above another structure of this formula, one built by analogy with a form of BaIr₂Si₂, in space group P2_1/c."]}, "run_times": {"this_property": ["HSE06 single point with band energies (10 atoms, 147 k-points, bands at 11 k-points): 49 s on 16 vCPUs (Intel Xeon)."]}}